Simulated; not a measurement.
{"formula": "Sr3EuIrO6", "space_group": "R-3c", "property": "orbital make-up of the electronic states", "method": {"name": "r²SCAN, with Löwdin's projections of the states", "program": "our DFT code", "known_error": "In our tests on 61 crystals, our DFT code and VASP agreed within 0.05 eV on a centre and 1 point on a share nine times in ten, but another choice of orbitals often changes a share by 10 to 60% of itself, and typically moves a centre by 0.1 eV, or by 0.3 for an early metal's d and 0.7 for a metal's p."}, "notes": ["Our DFT code projects the states on free atoms' orbitals, made orthogonal by Löwdin's method, and our own script averages over energy, so counts and shares are approximate.", "A shell's centre is the mean energy of the middle 80% of its filled states, over all its element's atoms, and its marks are the means around their 10% and 90% points. Its count includes its share of the bonds, so a formally empty shell has one too.", "What a shell has below the lowest energy that is counted, as in the 2s bands of N, O and F, is left out, so its count can be short.", "Energies are from the valence-band top, and states are counted down to −12 eV. A shell may have gaps between its marks, so its centre is a mean and needn't be a level. Weight in a distant band can pull a mark far out, and the centre too.", "The shares of the highest filled and the lowest empty state are means over any states that are degenerate with them. Those within 0.3 eV can differ, since a flatter band nearby can outweigh that state.", "The rest of the states lies in shells that aren't named, such as most elements' outer s, or in no orbital, as between the atoms. Most metals' empty p shells aren't projected on, so their neighbours' counts and shares take in part of that weight.", "The empty d shell of Sr is projected on for the shares, and not for the counts.", "The d shells of Sr and Eu are wide enough to take in part of the neighbours' states, so their weight in the filled states can be too high.", "These states are calculated without spin–orbit coupling, which would split Eu 4f and Ir 5d, and could mix or swap the make-up of the band edges.", "The remaining notes are on the crystal's structure and ground state.", "r²SCAN puts Eu's filled 4f levels too high, which narrows the gap of a compound of divalent Eu or closes it, and its volume can be 5% too small. It also binds trivalent Eu too weakly, by about 0.6 eV for each Eu atom beyond its usual error, in our test against measurement.", "The ground state's two gaps alone don't show whether spin–orbit coupling has inverted the bands.", "Beside the open 4f shell of trivalent Ce, Eu or Yb, the gap in r²SCAN usually opens at the 4f levels, and was 4 to 8 times too narrow in our tests on five oxides.", "r²SCAN can choose the wrong magnetic order, or give one to a crystal that really has none."], "caution": "The crystal's structure or ground state is in some doubt; see the notes after the results.", "structure": {"cell": {"a": 9.804, "c": 11.527}, "sites": [["Sr", "18e", 0.3684, 0, 0.25], ["Eu", "6a", 0, 0, 0.25], ["Ir", "6b", 0, 0, 0], ["O", "36f", 0.0246, 0.1825, 0.3925]], "relaxed_in": "r²SCAN", "starting_structure": "a guess, made by putting other elements into another crystal's structure, and relaxing or resizing it with learned potentials"}, "values": {"filled_shells": {"Eu 5d": {"electrons_per_atom": 1.2, "centre_eV": -3.88, "lower_mark_eV": -5.7, "upper_mark_eV": -1.5}, "Eu 4f": {"electrons_per_atom": 6.4, "centre_eV": -0.95, "lower_mark_eV": -2.1, "upper_mark_eV": -0.6}, "Ir 5d": {"electrons_per_atom": 7.0, "centre_eV": -2.9, "lower_mark_eV": -5.5, "upper_mark_eV": -0.2}, "O 2p": {"electrons_per_atom": 5.1, "centre_eV": -3.49, "lower_mark_eV": -5.4, "upper_mark_eV": -1.7}}, "shares_within_0.3_eV_of_the_valence_band_top_percent": {"Ir 5d": 58, "O 2p": 35, "Sr 4d": 2, "Eu 4f": 1, "Eu 5d": 1, "the rest": 2}, "shares_within_0.3_eV_of_the_conduction_band_bottom_percent": {"Eu 4f": 66, "Ir 5d": 17, "O 2p": 15, "Sr 4d": 1, "Eu 5d": 1, "the rest": 1}, "shares_of_the_highest_filled_state_percent": {"Ir 5d": 55, "O 2p": 39, "Eu 4f": 2, "Sr 4d": 1, "the rest": 3}, "shares_of_the_lowest_empty_state_percent": {"Eu 4f": 70, "Ir 5d": 14, "O 2p": 12, "Sr 4d": 1, "Eu 5d": 1, "the rest": 1}}, "ground_state": {"method": "r²SCAN", "program": "our DFT code", "energy_above_hull_meV_per_atom": 0, "magnetic_order": "antiferromagnetic"}, "notes_on_the_results": {"notes": ["The remaining notes are on the crystal's structure and ground state.", "Its Eu has a moment of about 6 μB, which marks it as trivalent, or nearly so. The real trivalent ion has no moment in its ground state, since its orbital moment, which is left out here, cancels its spin. r²SCAN also puts its one empty majority-spin 4f level at or just above the Fermi level, which closes any real gap or makes it far too narrow."]}, "run_times": {"this_property": ["Our DFT code, r²SCAN single point with density of states, 2 runs (22 atoms, 5×5×5 k-mesh, 8×8×8 k-mesh for the density of states, spin-polarised): 2.2 to 3.5 min each on 16 vCPUs (Intel Xeon).", "Of these, the runs added for the analysis of the shells (methods run: r²SCAN) used 56 vCPU-minutes.", "Of these, the runs added for the analysis of the band edges (methods run: r²SCAN) used 36 vCPU-minutes.", "A calculation may also rest on runs that weren't added for it."]}}